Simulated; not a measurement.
{"formula": "TlAgPuBr5", "space_group": "C2/c", "property": "magnetic ground state among collinear orders", "method": {"name": "r²SCAN+U (U = 1 eV on Pu)", "program": "dft", "known_error": "Our tests don't give its error for the magnetic order of a compound of Np or Pu, and it can choose the wrong order, or give one to a crystal that really has none."}, "notes": ["The moments are spins alone, and a site's is that within a sphere whose radius is about 0.4 of its atom's shortest bond.", "The values with spin–orbit coupling rest on a further run, with no atom moved and the spins started along c. All the others leave it out. A small change in an actinide's spin doesn't show that the coupling matters little.", "The moments on plutonium are the spins alone, without the orbital moment, which opposes the spin and is usually as large or larger. The real moments on plutonium, and their order, may be quite different, or they may vanish. With five 5f electrons plutonium's real moment is about 1 μB at most, and with six it is zero, so a larger spin here doesn't mean a larger real moment.", "With spin–orbit coupling a gap in r²SCAN+U is usually too narrow, so it needn't be nearer the real one than the gap without."], "caution": "Some of these results are doubtful; see the notes after them.", "values": {"magnetic_order": "ferromagnetic", "kind_of_order_is_decided_in_this_method": false, "net_moment_μB_per_formula_unit": 5.0, "magnetisation_T": 0.2, "site_moments_μB": {"Pu": 4.81}, "with_spin_orbit": {"sizes_of_spin_moments_μB": {"Pu": 4.65}, "net_spin_moment_μB_per_formula_unit": 4.86}, "without_it_on_the_same_k_points": {"sizes_of_spin_moments_μB": {"Pu": 4.81}, "net_spin_moment_μB_per_formula_unit": 5.0}, "list_of_orders": [{"order": "parallel spins", "energy_meV_per_magnetic_atom": 0}, {"order": "spins opposed in none of the Pu–Pu pairs at 5.24 Å and half at 7.81 Å", "energy_meV_per_magnetic_atom": 0.0}, {"order": "spins opposed in none of the Pu–Pu pairs at 5.24 Å and all at 7.81 Å", "energy_meV_per_magnetic_atom": 0.1}, {"order": "spins opposed in half of the Pu–Pu pairs at 5.24 Å and none at 7.81 Å", "energy_meV_per_magnetic_atom": 0.8}, {"order": "spins opposed in all of the Pu–Pu pairs at 5.24 Å and all at 7.81 Å", "energy_meV_per_magnetic_atom": 1.6}]}, "structure": {"cell": {"a": 9.167, "b": 12.651, "c": 10.484, "beta": 109.76}, "sites": [["Tl", "4e", 0, 0.3727, 0.25], ["Ag", "4e", 0, 0.6746, 0.25], ["Pu", "4a", 0, 0, 0], ["Br", "4e", 0, 0.1007, 0.25], ["Br", "8f", 0.1348, 0.1961, 0.6183], ["Br", "8f", 0.188, 0.4317, 0.9663]], "relaxed_in": "r²SCAN+U (U = 1 eV on Pu)", "starting_structure": "a calculated one from the Alexandria database"}, "ground_state": {"method": "r²SCAN+U", "program": "dft", "energy_above_hull_meV_per_atom": 44}, "notes_on_the_results": {"notes": ["By their coarse meshes of k-points, the list's energies can be several meV off.", "The magnetic order is undecided, since the lowest states are too close to rank with confidence. One of them has opposed spins and no net moment, and the values are for another.", "This is the lowest state found from seven collinear starts. The list's distances and energies, per Pu, are from rougher runs with fewer k-points, on the structure relaxed from parallel spins. With the full k-points, and relaxed only where that promised a gain, the best other state lies within 0.1 meV per Pu of it. In the rougher runs, an opposed order at +1.6 meV per Pu has a gap in r²SCAN+U that is 0.08 eV wider than parallel spins'. The list leaves out further states, from +0.8 up.", "The electrons with a U may settle in several states, and this is the lowest that a search found in this cell."]}}